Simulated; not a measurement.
{"property": "binding of a point defect to a dislocation", "host": "GaP", "host_structure": "zinc-blende", "dislocation": "perfect 60° dislocation", "burgers_vector": "1/2⟨110⟩, 3.86 Å long", "line": "⟨110⟩", "glide_plane": "{111}", "core": "P core", "form": "glide set, with a 5/7 ring and a single period (rings as seen along the line)", "defect": "interstitial F", "series": ["Interstitials at the perfect 60° dislocation (P core) in GaP, by defect", "Interstitial F at the dislocations of GaP, by dislocation"], "definition": "The defect's energy in the perfect crystal less that at its best place found at the core, each over the same cell without it, so that a positive value means attraction. The defect is defined by the atoms added and removed, and may take any shape. The main value has the Fermi level at the middle of each method's own gap, and on each side the charge that HSE06 makes stable there, among those found. The cores' own bands keep their filling.", "cell": "A periodic cell of 576 atoms, 15.4 Å long along the line, has two straight dislocations of opposite sign. Each lies 19 Å from the nearest other, and the cell was strained to cancel its mean stress, except along the line. They were begun undissociated, and the cell is too small for widely split partials. The two cores are chemically unlike, and can carry opposite charges, which shifts each one's electrostatic potential. One dislocation takes the defect.", "method": "Plane-wave PAW DFT in our DFT code, at 0 K, with no vibrations or spin–orbit coupling. Every run has a cutoff of 330 eV (the middle of its fade, and below the program's default for many elements) and Gaussian smearing of 0.01 eV. r²SCAN relaxed the structures, at its own lattice. The values in HSE06 and a dielectric-dependent r²SCAN hybrid (10.7% exact exchange, which is 1/ε∞ in r²SCAN) are single points on those. Each supercell's energy follows our DFT code's search for lower electronic states, magnetic ones included. The reference is a perfect supercell of 576 atoms with the same length along the line. Forces are under 0.02 eV/Å, at the k-point (¼, ¼, ¼). Charged cells have Kumagai and Oba's correction, with r²SCAN's static permittivity (a mean of 11.4), and the two cells are aligned by the potential at the atoms farthest from the cores. A charge counts only where our own test finds its carriers bound to the defect, and not spread through the cell or along a core. A carrier that only a hybrid's own relaxation would trap is missed.", "search": "At the core the learned potential PET-MAD made 96 relaxations, from unlike hollows and other places and from random leaps. At each charge of the main search another learned potential relaxed 76 starts. DFT relaxed 24 structures: the lowest of those, and at other charges its own lowest and some with a bond opened. The perfect crystal was searched likewise, with 12 in DFT.", "known_errors": "This kind of calculation missed its small check against measurements. In Si, r²SCAN binds neutral O 44% and neutral B 90% more strongly than measured, and neutral Au 53% more weakly, though measurements average over sites. A weaker check of sites, mostly against images of nitride alloys, passed with 9 of 10: in eight cases in GaN, AlN and diamond (four from one experiment) r²SCAN puts the solute on the observed side of the core, as its size alone would, and in GaN it picks the dislocation that gathers more Al, but not the one that gathers more Mg. Binding energies in other hosts, and the charge levels, are unchecked. In 15 repeats, a cell with 1.8 times the atoms changed r²SCAN's binding by 0.025 eV (3%) on average, and by up to 0.08 eV (20%) for a charged dopant in GaAs. In 5, a longer line changed it by 0.016 eV (1%) on average. In 29 random cases, two searches from different seeds, one twice as wide and neither with exchanges of atoms, gave main values within 0.05 eV in 25. For a vacancy and an interstitial in SiC they differed by 0.6 and 0.7 eV (19 and 66%). In 6 cases the energy at some charge differed by over 0.1 eV, so the other charges and the levels are less sure. On 67 bindings in 14 semiconductors, r²SCAN in VASP differed by 0.024 eV (2%) on average, and at most by 0.18 eV (43%), for Cu in InP. That leaves out five in which VASP ended in another spin state, and those in which it gave no value. In 58 tests of r²SCAN, PBEsol and RPBE on small cells, these settings gave forces within 0.5% of those at 600 eV with the default cores.", "doubts": ["A charged defect's binding here includes the electrostatic potential of a charged line, which depends on the distance to the other core, and in a real crystal on its screening."], "charge": {"at_the_core": 1, "in_the_perfect_crystal": -1}, "binding_energy_eV": {"r²SCAN": 1.06, "HSE06": 1.32, "dielectric-dependent r²SCAN hybrid": 1.18}, "agreement": "All find attraction. They span 0.26 eV, or 22% of their mean size.", "by_charge": {"+3": {"r²SCAN at the core": "2 Ga at 1.89–2.36 Å, 0.0 μB, but not stable while the clean core is neutral, so the core itself may hold these carriers", "r²SCAN in the perfect crystal": "leaves holes in a band"}, "+2": {"r²SCAN at the core": "2 Ga at 1.91–2.11 Å, 1.0 μB, but not stable while the clean core is neutral, so the core itself may hold these carriers", "r²SCAN in the perfect crystal": "not calculated"}, "+1": {"r²SCAN at the core": "2 Ga at 1.88–2.19 Å, 0.0 μB", "r²SCAN in the perfect crystal": "1 P + 1 Ga at 1.68–2.00 Å, 0.0 μB", "binding_eV": {"r²SCAN": 2.48, "HSE06": 2.45}}, "0": {"r²SCAN at the core": "2 Ga at 1.90–2.36 Å, 1.0 μB", "r²SCAN in the perfect crystal": "2 Ga at 1.89–2.36 Å, 1.0 μB, and metastable, as freeing carriers to a band gains 0.55 eV"}, "−1": {"r²SCAN at the core": "3 Ga at 2.04–2.48 Å, 0.0 μB", "r²SCAN in the perfect crystal": "4 Ga + 6 P at 2.26–2.81 Å, 0.0 μB", "binding_eV": {"r²SCAN": 0.54, "HSE06": 0.52}}}, "charge_levels": {"about": "Transitions between the charges that count, in eV above the perfect crystal's valence edge, so with no shallow, hydrogen-like ones. HSE06 has only the charges that r²SCAN makes stable, or nearly so, in or near its gap, at the core or in the crystal. The core's are given only within the window in which the clean core stays neutral, as judged by the clean array's bands and by opening or forming a bond to trap two carriers, with like trials of one. Here it's narrowed by a deeper trap, which separate runs found by relaxing a guest's charged form without the guest.", "r²SCAN": {"crystal's_gap": 1.85, "in_the_perfect_crystal": {"+1/−1": 0.22}, "window": [0.46, 1.11], "at_the_core": "none found", "binding_eV_with_the_Fermi_level_at_the_window's_ends": [1.99, 0.69]}, "HSE06": {"crystal's_gap": 2.23, "in_the_perfect_crystal": {"+1/−1": 0.55}, "window": [0.76, 1.51], "at_the_core": "none found", "binding_eV_with_the_Fermi_level_at_the_window's_ends": [2.04, 0.54]}}, "by_place": {"about": "r²SCAN's binding at each unlike place that it relaxed, with the charge −1 there and in the perfect crystal. It leaves out 3 where the defect didn't hold that charge or the other dislocation changed, which may be lower.", "columns": ["x from the core's middle (Å)", "y", "the clean site's volume (% over the crystal's)", "nearest atoms", "binding (eV)"], "rows": [[0.0, 4.4, 8.1, "3 Ga at 2.04–2.48 Å", 0.54], [3.4, 4.6, 6.5, "4 Ga at 2.15–2.40 Å", 0.32], [0.9, 1.2, 4.5, "1 Ga at 1.89 Å", 0.22], [1.1, 1.1, 5.5, "1 Ga at 1.93 Å", 0.13]]}, "structures_in_r²SCAN": {"about": "Of the main states. Atoms are given in Å from the guest, with z along the line, and at the core y normal to {111}. The crystal's nearest neighbours are 2.36 Å apart. An interstitial's clean site is the six nearest atoms of the clean cell. A Löwdin charge depends on its basis, and suits only a comparison of the two places.", "clean_core": {"period_ang": 3.86, "in_7.71_ang_of_line": {"rings_of_3_4_5_or_7_atoms": {"5": 2, "7": 6}, "atoms_without_their_four_usual_neighbours": {"P bonded to 2 Ga and 1 P": 2, "P bonded to 3 Ga and 1 P": 2}}, "shortest_and_longest_bonds_ang": {"Ga–P": [2.29, 2.52], "P–P": [2.21, 2.21]}, "least_and_greatest_bond_angle_deg": [85, 137]}, "at_the_core": {"ang_from_the_core's_middle": 1.6, "side": "the extra half-plane's (compressed)", "clean_site's_Voronoi_volume_percent_over_the_crystal's": -2.0, "electron's_potential_energy_at_the_clean_site_over_the_far_atoms'_eV": 0.24, "nearest_atoms": "2 Ga at 1.88–2.19 Å", "host_atoms_that_moved_over_0.3_bonds": 1, "Lowdin_charge_e": -0.47, "moment_added_to_the_cell_muB": 0.0, "charge_correction_eV": 0.07, "atoms": ["F 0.00 0.00 0.00", "Ga 0.01 -1.87 -0.19", "Ga 1.31 1.36 -1.10", "P 2.65 0.70 0.89", "P -0.77 1.35 -2.45", "P -2.65 0.56 -1.73", "P 1.08 -2.57 1.71", "P -2.15 -2.55 0.03", "P -2.43 0.53 2.30", "Ga 1.42 1.47 2.72", "P 1.03 -2.47 -2.20", "P -0.54 0.54 3.46", "Ga -3.25 1.56 0.33", "Ga 3.13 -1.59 1.35", "Ga -0.05 -1.73 3.60", "P 2.65 0.71 -2.93", "Ga -3.10 -1.76 -1.90", "Ga -3.10 -1.72 2.03", "P 0.94 3.79 -1.20"]}, "in_the_perfect_crystal": {"nearest_atoms": "4 Ga + 6 P at 2.26–2.81 Å", "host_atoms_that_moved_over_0.3_bonds": 0, "Lowdin_charge_e": -0.51, "moment_added_to_the_cell_muB": 0.0, "charge_correction_eV": 0.07, "atoms": ["F 0.00 0.00 0.00", "Ga 0.00 2.26 0.00", "Ga -2.13 -0.76 0.00", "Ga 1.07 -0.76 -1.84", "Ga 1.07 -0.76 1.85", "P 1.15 1.62 -1.98", "P -1.14 -1.62 -1.98", "P -2.29 1.62 0.00", "P 1.15 1.62 1.98", "P -1.14 -1.62 1.98", "P 2.29 -1.62 0.00"]}}, "run_times": ["r²SCAN relaxation of the host alone in the dipole's cell, with a search for lower electronic states, in our DFT code (576 atoms): 45 s on one H100.", "a search of a defect's sites and shapes, with the learned potential PET-MAD, 2 runs (576 atoms): 433 to 639 s each on 16 vCPUs (AMD EPYC 9755).", "r²SCAN relaxation of the defect in the dipole's cell, with a search for lower electronic states, in our DFT code, 24 runs (577 atoms): 46 to 151 s each on one H100.", "relaxations with a learned potential, and not DFT, 11 runs (577 atoms): 9 to 23 s each on one shared H100.", "r²SCAN relaxation of the host after the guest has left, in the dipole's cell, with a search for lower electronic states, in our DFT code, 10 runs (576 atoms): 44 to 73 s each on one H100.", "HSE06 single point of the defect in the dipole's cell, with a search for lower electronic states, in our DFT code, 3 runs (577 atoms): 95 to 102 s each on one H100.", "HSE06 single point of the host alone in the dipole's cell, with a search for lower electronic states, in our DFT code (576 atoms): 85 s on one H100.", "r²SCAN relaxation of carriers that the clean core traps, in the dipole's cell, with a search for lower electronic states, in our DFT code, 8 runs (576 atoms): 46 to 149 s each on one H100.", "HSE06 single point of carriers that the clean core traps, in the dipole's cell, with a search for lower electronic states, in our DFT code, 2 runs (576 atoms): 87 to 97 s each on one H100.", "dielectric-dependent r²SCAN hybrid single point of the defect in the dipole's cell, with a search for lower electronic states, in our DFT code (577 atoms): 122 s on one H100.", "dielectric-dependent r²SCAN hybrid single point of the host alone in the dipole's cell, with a search for lower electronic states, in our DFT code (576 atoms): 116 s on one H100.", "r²SCAN relaxation of the host alone in the perfect supercell, with a search for lower electronic states, in our DFT code (576 atoms): 35 s on one H200.", "r²SCAN relaxation of the defect in the perfect supercell, with a search for lower electronic states, in our DFT code, 12 runs (577 atoms): 40 to 132 s each on one H100.", "HSE06 single point of the defect in the perfect supercell, with a search for lower electronic states, in our DFT code, 2 runs (577 atoms): 93 to 105 s each on one H100.", "HSE06 single point of the host alone in the perfect supercell, with a search for lower electronic states, in our DFT code (576 atoms): 79 s on one H200.", "dielectric-dependent r²SCAN hybrid single point of the defect in the perfect supercell, with a search for lower electronic states, in our DFT code (577 atoms): 122 s on one H100.", "dielectric-dependent r²SCAN hybrid single point of the host alone in the perfect supercell, with a search for lower electronic states, in our DFT code (576 atoms): 112 s on one H200."]}